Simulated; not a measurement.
{"formula": "Ni12Ga3Sn", "space_group": "P4/mmm", "property": "electric field gradients and quadrupole couplings", "method": {"name": "r²SCAN", "program": "our DFT code", "known_error": "In our tests on 74 crystals, none a known magnet or with a U, 83 quadrupole couplings lay typically 10% from the measured ones, but small ones can be far off, and in four salts with nearly degenerate d orbitals Fe's Mössbauer splittings were mostly 1.6 to 3 times too large."}, "notes": ["The gradients are for atoms at rest. Vzz is the tensor's principal value of largest size. A coupling is the size of eQVzz/h, for the isotope's tabulated quadrupole moment Q (Stone, IAEA, INDC(NDS)-0833, 2021). A site's number counts its element's sites in the structure's order.", "Spin–orbit coupling is left out, which can move the gradients at and beside Sn. In our tests it moved some heavy elements' by next to nothing, and Bi's in Bi₂Se₃ by over half.", "The gradients are those of the magnetic state, whose order, uneven filling of the orbitals or slight distortion can give a site a gradient or an asymmetry that the structure's symmetry forbids. Where it makes a site's atoms differ, the largest is given. An NQR line leaves out the hyperfine field of that order, which would split it."], "caution": "Some of these results are doubtful; see the notes after them.", "values": {"sites": {"Ni1": {"Vzz_1e21_V_per_m2": -1.58, "asymmetry": 0.0, "isotope": "61Ni", "quadrupole_coupling_size_MHz": 6.18, "highest_NQR_line_MHz": 3.09}, "Ni2": {"Vzz_1e21_V_per_m2": -3.89, "asymmetry": 0.0, "isotope": "61Ni", "quadrupole_coupling_size_MHz": 15.2, "highest_NQR_line_MHz": 7.61}, "Ni3": {"Vzz_1e21_V_per_m2": -1.24, "asymmetry": 0.0, "isotope": "61Ni", "quadrupole_coupling_size_MHz": 4.87, "highest_NQR_line_MHz": 2.44}, "Ni4": {"Vzz_1e21_V_per_m2": -1.79, "asymmetry": 0.39, "isotope": "61Ni", "quadrupole_coupling_size_MHz": 7.02, "highest_NQR_line_MHz": 3.6}, "Ni5": {"Vzz_1e21_V_per_m2": -2.71, "asymmetry": 0.08, "isotope": "61Ni", "quadrupole_coupling_size_MHz": 10.6, "highest_NQR_line_MHz": 5.31}, "Ga1": {"Vzz_1e21_V_per_m2": 0.47, "asymmetry": 0.0, "Vzz_axis": "along c", "isotope": "69Ga", "quadrupole_coupling_size_MHz": 1.96, "highest_NQR_line_MHz": 0.982}, "Ga2": {"Vzz_1e21_V_per_m2": -0.06, "asymmetry": 0.0, "Vzz_axis": "along c", "isotope": "69Ga", "quadrupole_coupling_size_MHz": 0.26, "highest_NQR_line_MHz": 0.13}, "Sn": {"Vzz_1e21_V_per_m2": 2.01, "asymmetry": 0.0}}}, "structure": {"cell": {"a": 3.591, "c": 14.214}, "sites": [["Ni", "1a", 0, 0, 0], ["Ni", "1b", 0, 0, 0.5], ["Ni", "2g", 0, 0, 0.2446], ["Ni", "4i", 0, 0.5, 0.1223], ["Ni", "4i", 0, 0.5, 0.3658], ["Ga", "1c", 0.5, 0.5, 0], ["Ga", "2h", 0.5, 0.5, 0.244], ["Sn", "1d", 0.5, 0.5, 0.5]], "relaxed_in": "r²SCAN", "starting_structure": "a calculated one from the Materials Project"}, "ground_state": {"method": "r²SCAN", "program": "our DFT code", "energy_above_hull_meV_per_atom": 8, "magnetic_order": "ferromagnetic", "kind_of_order_is_decided_in_this_method": false}, "notes_on_the_results": {"notes": ["At Ga2, a coarser mesh of k-points changes the gradient by 31%.", "By Löwdin's projections, Ga1's p orbital along the axis of Vzz holds 0.85 electrons, and the two across it 0.88 each on average; Ga2's p orbital along the axis of Vzz holds 0.87 electrons, and the two across it 0.88 each on average. These counts move charge from anions to cations, so they compare only between sites with like neighbours, and to about 0.03 electron. In our tests an imbalance of under 0.2 electron followed the gradient poorly.", "The gradient at Ni1, Ni2, Ni3, Ni4 and Ni5 is less sure than the known error says. In our repeats of gradients over 0.3 × 10²¹ V/m² that passed our other checks, our DFT code's and VASP's sizes differed by over a quarter at 17 of 48 sites of Ni and 12 of 44 of Ir, against 4% of all others.", "At Ni1, Ni2, Ni3, Ni4, Ni5 and Sn, a coarser mesh of k-points may change the gradient by up to a quarter, or by 0.04 × 10²¹ V/m² where it is small.", "The remaining notes are on the crystal's structure and ground state.", "The magnetic order is undecided, since the lowest states are too close to rank with confidence. DFT often gives a metal weak moments that the real one lacks, so this one's may not be real."]}, "run_times": {"this_property": ["Our DFT code, r²SCAN single point with electric field gradients, 2 runs (16 atoms, spin-polarised): 74 s (484 k-points) and 2.2 min (972 k-points) on 16 vCPUs (Intel Xeon).", "Our DFT code, r²SCAN single point (16 atoms, 1,352 k-points, spin-polarised): 4.8 min on 16 vCPUs (Intel Xeon).", "Together these used 2.2 vCPU-hours."]}}